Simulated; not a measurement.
{"formula": "Ga3Se4", "space_group": "P-43m", "property": "plasma frequency and Fermi velocity", "method": {"name": "r²SCAN+rVV10", "program": "The DFT code and BoltzTraP2 26.3.1", "known_error": "In our tests on 28 metals, its plasma frequencies missed the measured ones by 13% in the median and were mostly too high, most of all in the magnets Fe and FeSn, at 1.7 and 2.6 times the measured."}, "notes": ["BoltzTraP2 interpolated the bands from 60 irreducible k-points. The sums over the Fermi surface are at 300 K, without spin–orbit coupling. The plasma frequency is Drude's, unscreened. All electrons are taken to have one mean free path λ, which isn't calculated. Correlations that make electrons heavier are left out."], "values": {"plasma_frequency_eV": 3.58, "rms_fermi_velocity_1e5_m_per_s": 5.91, "resistivity_times_mean_free_path_1e-16_ohm_m2": 23.2}, "structure": {"cell": {"a": 5.613}, "sites": [["Ga", "3c", 0, 0.5, 0.5], ["Se", "4e", 0.2374, 0.2374, 0.2374]], "relaxed_in": "r²SCAN+rVV10", "starting_structure": "a calculated one from the Alexandria database"}, "ground_state": {"method": "r²SCAN+rVV10", "program": "dft", "energy_above_hull_meV_per_atom": 141, "magnetic_order": "none"}, "notes_on_the_results": {"notes": ["On their own k-mesh, these sums have 0.35 states per eV and atom at the Fermi level."]}, "run_times": {"this_property": ["r²SCAN+rVV10 single point with band energies, 2 runs (7 atoms, 256 k-points): 11 s (bands at 28 k-points) and 16 s (bands at 60 k-points) on 4 vCPUs (AMD EPYC).", "r²SCAN+rVV10 single point with band energies (7 atoms, 256 k-points, bands at 320 k-points): 24 s on 16 vCPUs (AMD EPYC).", "BoltzTraP2, band interpolation and Boltzmann transport, 2 runs (7 atoms, 6 bands): 4 s (28 irreducible k-points) and 4 s (60 irreducible k-points) on 4 vCPUs (Intel Xeon).", "Together these used 8.7 vCPU-minutes."]}}